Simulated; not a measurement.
{"formula": "PbFe12O19", "space_group": "P6_3/mmc", "property": "the band gap in the modified Becke–Johnson potential, a semilocal stand-in for a hybrid", "method": {"name": "the mBJ potential, starting from the crystal as relaxed in r²SCAN+U (U = 2.5 eV on Fe)", "program": "VASP 6.6.1", "run_in": "mBJ", "in_general": "Tran and Blaha's potential (2009) is made for gaps. It is self-consistent on the ground state's structure and magnetic order, without spin–orbit coupling. In our tests against measured gaps, it erred by 0.2 eV without bias for 29 common s–p semiconductors, where r²SCAN was 0.55 too low. mBJ averaged 0.7 too low for wide-gap insulators, 0.4 for empty d shells and 1.3 for copper(I). Open d shells can be far off. VASP gives the potential and its levels, and our own scripts find the band edges.", "caveats": ["The authors of mBJ fitted its two parameters to the measured band gaps of 23 solids, and this crystal may have been among them."]}, "values": {"band_gap_in_mBJ_in_eV": 2.01, "excess_of_the_least_direct_gap_over_the_band_gap_in_mBJ_in_eV": 0.22}, "structure": {"cell": {"a": 5.906, "c": 23.056}, "sites": [["Pb", "2c", "1/3", "2/3", 0.25], ["Fe", "2a", 0, 0, 0], ["Fe", "2b", 0, 0, 0.25], ["Fe", "4f", "1/3", "2/3", 0.5272], ["Fe", "4f", "1/3", "2/3", 0.6909], ["Fe", "12k", 0.1687, 0.3374, 0.1091], ["O", "4e", 0, 0, 0.152], ["O", "4f", "1/3", "2/3", 0.0552], ["O", "6h", 0.8178, 0.6356, 0.25], ["O", "12k", 0.1568, 0.3136, 0.5525], ["O", "12k", 0.4966, 0.9932, 0.1507]], "relaxed_in": "r²SCAN+U (U = 2.5 eV on Fe)", "starting_structure": "a calculated one from the Materials Project"}, "notes_on_the_results": {"notes": ["Band gap in mBJ, by VASP, on the structure and in the magnetic order that r²SCAN+U gave: 2.01 eV, from the top of the valence bands at Γ in the majority spin to the bottom of the conduction bands at Γ in the other. The least direct gap within one spin is 2.24 eV, at Γ.", "The potential's strength c, which follows from the cell's mean of |∇ρ|/ρ, is 1.41. Becke and Johnson's own potential has c = 1.", "Band gap in r²SCAN+U itself, by our DFT code in the ground state: 1.88 eV, from the top of the valence bands at a point near k = (0.07, 0, 0) in the majority spin to the bottom of the conduction bands at Γ in the other. Here k is in the reciprocal axes of the conventional cell.", "Moments within atomic spheres in mBJ: Fe 3.80 to 3.99 μB (r²SCAN+U has 3.75 to 3.96), O 0.01 to 0.47 μB (r²SCAN+U has 0.02 to 0.38)."]}, "run_times": {"this_calculation": ["VASP, mBJ ground state and band-edge search, including its r²SCAN start (64 atoms, 16 k-points, spin-polarised): 3.4 h on 16 vCPUs (Intel Xeon)."]}}